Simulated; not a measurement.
{"formula": "NaBaAlF6", "space_group": "Pna2_1", "property": "effective masses", "method": {"name": "r²SCAN without spin–orbit coupling or phonons, as the bare bands' conductivity masses, averaged over each edge's carriers at 300 K", "program": "The DFT code and BoltzTraP2 26.3.1", "known_error": "We have no test on bands as narrow as its holes', whose masses depend strongly on the functional, and whose real carriers often hop as small polarons, while in our tests the electrons' masses of 12 semiconductors were 8% off HSE06's."}, "notes": ["A carrier's mass is the harmonic mean over directions.", "The distance to the next band is the least at one k-point, among the states within 0.1 eV of the edge.", "A density-of-states mass gives the effective density of states at 300 K, and can lie under the conductivity mass where a band isn't parabolic.", "Values are capped at 50 mₑ. A heavier mass is only rough, and the interpolation's noise can make it far too light.", "The remaining notes are on the crystal's structure and ground state.", "The gap of a halide in r²SCAN is typically 25 to 35% too narrow, by our tests."], "caution": "Some of these results are doubtful; see the notes after them.", "values": {"electron_mass_mₑ": 0.56, "electron_masses_by_direction_mₑ": {"along a": 0.52, "along b": 0.56, "along c": 0.6}, "electron_density_of_states_mass_mₑ": 0.56, "effective_density_of_conduction_states_at_300_K_per_cm3": 1e+19, "conduction_bottom_at": "Γ", "distance_to_the_next_conduction_band_eV": 0.3, "hole_mass_mₑ": 38, "hole_masses_by_direction_mₑ": {"along b": 19, "along c": "over 50", "along a": "over 50"}, "hole_density_of_states_mass_mₑ": 17, "effective_density_of_valence_states_at_300_K_per_cm3": 1.8e+21, "valence_top_at": "Γ", "distance_to_the_next_valence_band_eV": 0.0}, "structure": {"cell": {"a": 18.581, "b": 5.417, "c": 9.885}, "sites": [["Na", "4a", 0.0669, 0.2352, 0], ["Na", "4a", 0.1855, 0.742, 0.1007], ["Ba", "4a", 0.1102, 0.7406, 0.7346], ["Ba", "4a", 0.139, 0.2342, 0.3664], ["Al", "4a", 0.0076, 0.7277, 0.1253], ["Al", "4a", 0.2429, 0.2537, 0.9747], ["F", "4a", 0.0309, 0.0129, 0.5341], ["F", "4a", 0.0371, 0.4498, 0.2111], ["F", "4a", 0.054, 0.2157, 0.7632], ["F", "4a", 0.0578, 0.4677, 0.5394], ["F", "4a", 0.0697, 0.6613, 0.9876], ["F", "4a", 0.0764, 0.9241, 0.1924], ["F", "4a", 0.1759, 0.0509, 0.9076], ["F", "4a", 0.1803, 0.3148, 0.1126], ["F", "4a", 0.1946, 0.7035, 0.3375], ["F", "4a", 0.1938, 0.9591, 0.5604], ["F", "4a", 0.2112, 0.5272, 0.888], ["F", "4a", 0.217, 0.4991, 0.5663]], "relaxed_in": "r²SCAN", "starting_structure": "a measured one from the Crystallography Open Database"}, "ground_state": {"method": "r²SCAN", "program": "dft", "energy_above_hull_meV_per_atom": 2, "magnetic_order": "none"}, "notes_on_the_results": {"notes": ["Holes, whose edge lies at Γ: 19.1 mₑ along b, 57 along c and 100 along a, with a harmonic mean of 37.6. Their density-of-states mass, with all bands and valleys, is 17.3 mₑ. At the edge's own wavevector, the next band lies 0.02 eV lower. Among the states within 0.1 eV of the edge, that vertical distance falls to zero.", "A check of the slopes at some points suggests that the interpolation makes the holes about 11% too heavy."]}, "run_times": {"this_property": ["r²SCAN single point with band energies, 8 runs (72 atoms, 12 k-points): from 35 s (bands at 18 k-points) to 4.0 min (bands at 160 k-points) on 16 vCPUs (AMD EPYC), summing to 20 min.", "BoltzTraP2, band interpolation and Boltzmann transport (72 atoms, 41 bands, 244 irreducible k-points): 11 s on 4 vCPUs (AMD EPYC).", "Together these used 5.4 vCPU-hours."]}}